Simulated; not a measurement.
{"formula": "Mg6SeS5", "space_group": "C2/m", "property": "Seebeck coefficient against doping and temperature", "of": {"carriers": "electrons"}, "method": {"name": "Boltzmann equation at a constant relaxation time, on r²SCAN's bands with spin–orbit coupling", "program": "The DFT code and BoltzTraP2 26.3.1"}, "notes": ["BoltzTraP2 interpolated the bands from 517 k-points that symmetry leaves distinct, and misses further points near the edges by about 1 meV.", "Each mass is that of one parabolic band with as many electrons and the same conductivity or Seebeck coefficient.", "The values without an axis are for grains of all orientations side by side. In so low a symmetry the axes are the conductivity's principal ones, which are found anew at each doping and temperature.", "While one sign of carrier conducts, the coefficient depends on how the relaxation time changes with energy, and not on its length. The second set of values has scattering in proportion to the density of states, which in doped crystals missed measurements by more, nearly always falling short, and sometimes had the wrong sign.", "The highest power factor is sought among the dopings of 10¹⁷ to 10²¹ per cm³ that give the coefficient the carriers' own sign, and leave the Fermi level within 0.5 eV of the gap.", "Doping only moves the Fermi level in the static crystal's bands, which is crude at 10²¹ per cm³. Phonon drag and polarons are left out, and whether the crystal can be so doped or so heated isn't calculated.", "The remaining notes are on the crystal's structure and ground state.", "The gap in r²SCAN is typically 20 to 30% too narrow, by our tests."], "caution": "Some of these results are doubtful; see the notes after them.", "values": {"net_doping_per_cm3": [1e+18, 1e+19, 1e+20, 1e+21], "seebeck_coefficient_microvolt_per_K": {"300 K": [-455, -261, -97, -26], "600 K": [-546, -350, -166, -49], "900 K": [-601, -404, -214, -71]}, "seebeck_coefficient_with_scattering_by_density_of_states_microvolt_per_K": {"300 K": [-406, -215, -66, -14], "600 K": [-496, -300, -123, -27], "900 K": [-549, -352, -166, -39]}, "seebeck_coefficient_by_axis_microvolt_per_K": {"best conducting": {"300 K": [-455, -261, -98, -27], "600 K": [-546, -350, -166, -50], "900 K": [-601, -403, -214, -69]}, "second": {"300 K": [-455, -261, -98, -26], "600 K": [-547, -350, -166, -50], "900 K": [-601, -404, -213, -73]}, "third": {"300 K": [-456, -262, -96, -24], "600 K": [-546, -349, -166, -49], "900 K": [-602, -404, -215, -71]}}, "conductivity_over_relaxation_time_1e18_per_ohm_m_s": {"300 K": [0.079, 0.79, 7.7, 67], "600 K": [0.077, 0.76, 7.5, 67], "900 K": [0.074, 0.74, 7.3, 66]}, "conductivity_over_relaxation_time_by_axis_1e18_per_ohm_m_s": {"best conducting": {"300 K": [0.08, 0.79, 7.7, 70], "600 K": [0.077, 0.77, 7.5, 69], "900 K": [0.074, 0.74, 7.3, 67]}, "second": {"300 K": [0.079, 0.79, 7.7, 66], "600 K": [0.077, 0.77, 7.5, 66], "900 K": [0.074, 0.74, 7.3, 66]}, "third": {"300 K": [0.079, 0.79, 7.6, 65], "600 K": [0.076, 0.76, 7.4, 65], "900 K": [0.074, 0.74, 7.2, 65]}}, "fermi_level_above_the_conduction_band_bottom_eV": {"300 K": [-0.07, -0.01, 0.1, 0.44], "600 K": [-0.2, -0.08, 0.08, 0.43], "900 K": [-0.35, -0.17, 0.04, 0.42]}, "conductivity_mass_in_electron_masses": {"300 K": [0.35, 0.36, 0.37, 0.42], "600 K": [0.37, 0.37, 0.38, 0.42], "900 K": [0.38, 0.38, 0.39, 0.43]}, "seebeck_mass_in_electron_masses": {"300 K": [0.74, 0.74, 0.75, 0.85], "600 K": [0.75, 0.75, 0.76, 0.83], "900 K": [0.77, 0.77, 0.78, 0.81]}, "highest_power_factor_over_relaxation_time_1e10_W_per_m_K2_s": {"300 K": 7.6, "600 K": 21, "900 K": 39}, "doping_at_that_power_factor_per_cm3": {"300 K": 5e+19, "600 K": 2e+20, "900 K": 3e+20}, "seebeck_coefficient_at_that_power_factor_microvolt_per_K": {"300 K": -136, "600 K": -130, "900 K": -128}, "gap_of_these_bands_eV": 3.17}, "structure": {"cell": {"a": 6.43, "b": 11.138, "c": 6.428, "beta": 109.47}, "sites": [["Mg", "4i", 0.2568, 0, 0.7463], ["Mg", "8j", 0.245, 0.3293, 0.7475], ["Se", "2a", 0, 0, 0], ["S", "2d", 0, 0.5, 0.5], ["S", "4g", 0, 0.3336, 0], ["S", "4h", 0, 0.1667, 0.5]], "relaxed_in": "r²SCAN", "starting_structure": "a calculated one from the Alexandria database"}, "ground_state": {"method": "r²SCAN", "program": "dft", "energy_above_hull_meV_per_atom": 9, "magnetic_order": "none"}, "notes_on_the_results": {"notes": ["The bands have a gap of 3.17 eV, against a gap of 3.23 eV without spin–orbit coupling.", "Within 0.3 eV of their bottom, the conduction bands have minima at the zone-boundary point k = (0, 1, 0) (one valley) and at the zone-boundary point k = (0.5, 0.5, −0.5) (2 valleys). Here k is in the reciprocal axes of the conventional cell. Valleys with a barrier of under 15 meV between them count as one."], "on_the_method": {"known_error": "In our only tests with gaps over 1 eV in r²SCAN, on three oxides and TiCoSb, whose gaps reach 2.2 eV, it fell short of all 14 measured coefficients, typically by a third."}}, "run_times": {"this_property": ["r²SCAN+SOC single point with band energies, 3 runs (12 atoms, 36 k-points): from 17 s (bands at 63 k-points) to 40 s (bands at 262 k-points) on 16 vCPUs (AMD EPYC), summing to 90 s.", "BoltzTraP2, band interpolation and Boltzmann transport (12 atoms, 9 bands, 517 irreducible k-points): 8 s on 4 vCPUs (AMD EPYC).", "BoltzTraP2, band interpolation and search for valleys (12 atoms, 9 bands, 517 irreducible k-points): 5 s on 4 vCPUs (AMD EPYC).", "Together these used 25 vCPU-minutes."]}}